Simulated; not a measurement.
{"formula": "TiRh5In4", "space_group": "P4/mmm", "property": "orbital make-up of the electronic states", "method": {"name": "r²SCAN, with Löwdin's projections of the states", "program": "our DFT code", "known_error": "In our tests on 61 crystals, our DFT code and VASP agreed within 0.05 eV on a centre and 1 point on a share nine times in ten, but another choice of orbitals often changes a share by 10 to 60% of itself, and typically moves a centre by 0.1 eV, or by 0.3 for an early metal's d and 0.7 for a metal's p."}, "notes": ["Our DFT code projects the states on free atoms' orbitals, made orthogonal by Löwdin's method, and our own script averages over energy, so counts and shares are approximate.", "A shell's centre is the mean energy of the middle 80% of its filled states, over all its element's atoms, and its marks are the means around their 10% and 90% points. Its count includes its share of the bonds, so a formally empty shell has one too.", "Energies are from the Fermi level, and states are counted down to −12 eV, or −17 for Ti 3d, In 5s and In 5p. A shell may have gaps between its marks, so its centre is a mean and needn't be a level. Weight in a distant band can pull a mark far out, and the centre too.", "Densities of states are of both spins, and are converged to about 5%, except beside narrow peaks and in dips. Those at the Fermi level are averaged over about 0.1 eV, so beside a steep edge they take in its tail.", "The rest of the states lies in shells that aren't named, such as most elements' outer s, or in no orbital, as between the atoms. Most metals' empty p shells aren't projected on, so their neighbours' counts and shares take in part of that weight.", "These states are calculated without spin–orbit coupling, which would split In 5p."], "values": {"filled_shells": {"Ti 3d": {"electrons_per_atom": 2.7, "centre_eV": -3.05, "lower_mark_eV": -4.7, "upper_mark_eV": -0.7}, "Rh 4d": {"electrons_per_atom": 8.5, "centre_eV": -2.73, "lower_mark_eV": -4.6, "upper_mark_eV": -1.2}, "In 5s": {"electrons_per_atom": 1.0, "centre_eV": -6.98, "lower_mark_eV": -9.2, "upper_mark_eV": -4.0}, "In 5p": {"electrons_per_atom": 2.0, "centre_eV": -4.17, "lower_mark_eV": -7.8, "upper_mark_eV": -1.4}}, "states_at_the_fermi_level_per_eV_per_atom": 0.47, "mean_states_per_eV_per_atom_in_ranges_from_the_fermi_level": {"−1.5 to 0 eV": 0.53, "−0.3 to 0 eV": 0.42, "0 to 0.3 eV": 0.47, "0 to 1.5 eV": 0.65}, "shares_at_the_fermi_level_percent": {"Rh 4d": 61, "In 5p": 18, "Ti 3d": 13, "In 5s": 2, "the rest": 7}, "states_at_the_fermi_level_per_eV_per_atom_of_its_element": {"Ti 3d": 0.61, "Rh 4d": 0.57, "In 5s": 0.022, "In 5p": 0.21}}, "structure": {"cell": {"a": 3.12, "c": 16.578}, "sites": [["Ti", "1a", 0, 0, 0], ["Rh", "1d", 0.5, 0.5, 0.5], ["Rh", "2h", 0.5, 0.5, 0.0873], ["Rh", "2h", 0.5, 0.5, 0.2957], ["In", "2g", 0, 0, 0.195], ["In", "2g", 0, 0, 0.3983]], "relaxed_in": "r²SCAN", "starting_structure": "a calculated one from the Alexandria database"}, "ground_state": {"method": "r²SCAN", "program": "our DFT code", "energy_above_hull_meV_per_atom": 12, "magnetic_order": "none"}, "notes_on_the_results": {"notes": ["Within 1.5 eV of the Fermi level the density of states, per eV and atom and averaged over about 0.1 eV, is highest (1.58) at the lower end of that range. Within 1.5 eV of the Fermi level it is lowest (0.27) at −0.60 eV."]}, "run_times": {"this_property": ["Our DFT code, r²SCAN single point with density of states (10 atoms, 363 k-points, 1,764-point k-mesh for the density of states): 19 s on 16 vCPUs (AMD EPYC)."]}}